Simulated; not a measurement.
{"material": "amorphous Al₅₉Hf₄₁ oxynitride with 18% N", "family": "amorphous high-κ oxides", "design": {"base": "Al", "second": "Hf", "second_percent": 41, "third": null, "third_percent": 0, "fourth": null, "fourth_percent": 0, "nitrogen": 18}, "nominal_atomic_percent": {"Al": 23.01, "Hf": 15.99, "N": 10.98, "O": 50.02}, "method": "The learned potential PET-MAD-S 1.6 cooled 6 melts of about 100 atoms (starting temperature 4100 to 4500 K) at 91 to 98 K/ps, with its pressure corrected to DFT's, to 45% of their starting temperature, and then to 300 K in a few ps. r²SCAN+rVV10 then relaxed each glass's atoms and volume at 0 K. Springs kept the hot anions from pairing. So fast a quench leaves more disorder than a real glass has, and the composition may really crystallise or unmix. VASP then calculated the cells in r²SCAN+rVV10 at one k-point, without spin. A cell counts as relaxed if no force is over 0.15 eV/Å. A learned potential proposes how the ions follow a strain or a field, and directions in which it slides are pinned. That can leave one cell's modulus a fifth too high. The moduli are Voigt's averages, an upper bound. Neighbours are counted within 1.32 times the cation's usual distance to its three nearest anions, and their means are over the cations. The mean bond length averages each kind of bond's median. The formation energy is from the elements' crystals and molecules, whose runs had their own cutoff and k-meshes, with no correction. The electrons' responses are plain r²SCAN's. The spectrum is of independent electrons on a finer mesh, with the empty bands raised by HSE06's shift. Tauc's line is fitted where α is 30,000 to 200,000 per cm, and no gap is given where it ends well below the cells' lowest transitions. The index is at 633 nm, from ε∞ in a finite field, with that spectrum's dispersion.", "check_against_measurements": {"summary": "Against measurements on dense films and bulk glasses of oxides and oxynitrides, this method's mean error, and its root-mean-square error in a change, were: density 1% low and 5% (45 cases); Young's modulus 18% low and 21% (29 cases); index 1% high and 3% (34 cases); dielectric constant κ 3% low and 37% (76 cases); Tauc gap 13% low and 23% (31 cases, and 1 with no value). Over amorphous materials of all sorts, they were 1% high and 2% for 50 bond lengths, and 1% high and 13% for 53 coordination numbers. No formation energy or thermal conductivity was compared.", "properties": {"density": {"bar": "met", "least_change_taken_as_resolved": "12%"}, "Young's modulus": {"bar": "missed, with an error in a change of 21% (23% among films), against a bar of 11% and 64% for predicting no change", "least_change_taken_as_resolved": "26%"}, "refractive index": {"bar": "missed, with an error in a change of 4.1% among films, against a bar of 3.5% and 19% for predicting no change", "least_change_taken_as_resolved": "7%"}, "dielectric constant κ": {"bar": "missed, with an error in a change of 37% (45% among films), against a bar of 15% and 90% for predicting no change", "least_change_taken_as_resolved": "57%"}, "Tauc gap": {"bar": "missed, with an error in a change of 23%, against a bar of 9% and 39% for predicting no change", "least_change_taken_as_resolved": "26%"}, "mean bond length": {"bar": "missed, with an error in a change of 2.7% among films, against a bar of 2% and 22% for predicting no change", "least_change_taken_as_resolved": "4%"}, "mean coordination number": {"bar": "missed, with an error in a change of 13% (15% among films), against a bar of 10% and 69% for predicting no change", "least_change_taken_as_resolved": "17%"}}}, "density_g_per_cm3": {"mean": 6.293, "standard_error": 0.081, "cells": 6}, "youngs_modulus_gpa": {"mean": 152.95, "standard_error": 11.598, "cells": 6}, "refractive_index": {"mean": 1.985, "standard_error": 0.01, "cells": 4}, "static_dielectric_constant": {"mean": 13.792, "standard_error": 0.672, "cells": 4}, "tauc_gap_ev": {"mean": 4.366, "standard_error": 0.123, "cells": 4}, "mean_coordination": {"mean": 5.09, "standard_error": 0.079, "cells": 6}, "mean_bond_length_angstrom": {"mean": 1.962, "standard_error": 0.005, "cells": 6}, "formation_energy_ev_per_atom": {"mean": -3.045, "standard_error": 0.008, "cells": 6}, "reuss_lower_bound_on_youngs_modulus_gpa": 124.033, "neighbours": {"Al": {"N": {"number": 0.833, "median_distance_angstrom": 1.859}, "O": {"number": 3.572, "median_distance_angstrom": 1.806}}, "Hf": {"N": {"number": 1.479, "median_distance_angstrom": 2.125}, "O": {"number": 4.594, "median_distance_angstrom": 2.111}}, "N": {"Al": {"number": 1.742, "median_distance_angstrom": 1.859}, "Hf": {"number": 2.152, "median_distance_angstrom": 2.125}}, "O": {"Al": {"number": 1.643, "median_distance_angstrom": 1.806}, "Hf": {"number": 1.47, "median_distance_angstrom": 2.111}}}, "spectrum": {"note": "Near and below the gap it includes the defect states that so fast a quench leaves.", "photon_energy_ev": [3.4, 3.9, 4.4, 4.9, 5.4, 5.9, 6.4, 6.9, 7.4], "epsilon_2": [0.0, 0.014, 0.073, 0.223, 0.683, 1.264, 1.991, 2.74, 3.26]}, "notes_on_the_results": {"remarks": ["HSE06's highest filled and lowest empty levels at Γ, which may be a defect's, lie 3.59, 4.45, 4.50, 4.27 eV apart in the cells. It puts the six levels on each side of the gap 0.94 eV further apart, on average, than r²SCAN does.", "Tauc's line is fitted to the cells' mean r²SCAN spectrum of independent electrons, raised by that much, where α is 30,000 to 200,000 cm⁻¹. α first reaches 10,000 cm⁻¹ at 4.50 eV and 100,000 cm⁻¹ at 5.55 eV.", "The cells' own indices are 1.999, 1.964, 2.005, 1.973, and those cells' mean density is 6.336 g/cm³."]}, "run_times": ["melt and quench on the learned potential PET-MAD-S 1.6 (with VASP's single points, to correct its pressure), 6 runs (100 atoms): 4,144 to 9,706 s each on 4 vCPUs (AMD EPYC, Intel Xeon).", "r²SCAN+rVV10 relaxation in VASP, 6 runs (100 atoms): 305 to 463 s each on 16 vCPUs (AMD EPYC, Intel Xeon).", "r²SCAN response to a field in VASP, 4 runs (100 atoms): 671 to 2,299 s each on 16 vCPUs (AMD EPYC, Intel Xeon).", "r²SCAN+rVV10 force constants in VASP, 4 runs (100 atoms): 532 to 714 s each on 16 vCPUs (AMD EPYC).", "r²SCAN+rVV10 elastic constants in VASP, 6 runs (100 atoms): 747 to 1,820 s each on 16 vCPUs (AMD EPYC, Intel Xeon).", "HSE06 levels in VASP, 4 runs (100 atoms): 131 to 204 s each on 16 vCPUs (AMD EPYC, Intel Xeon).", "r²SCAN optical spectrum in VASP, 4 runs (100 atoms): 513 to 610 s each on 16 vCPUs (AMD EPYC, Intel Xeon)."]}